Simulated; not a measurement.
{"formula": "Pd5Au2Zn", "space_group": "I4/mmm", "property": "band gap", "method": {"name": "HSE06, without phonons or spin–orbit coupling", "program": "dft", "known_error": "In our tests HSE06 closed several narrow gaps, of up to 0.3 eV, and an optical one of 0.75 eV. A zero can also be false where the real crystal has a lower symmetry."}, "caution": "The crystal's structure or ground state is in some doubt; see the notes after the results.", "structure": {"cell": {"a": 5.579, "c": 7.886}, "sites": [["Pd", "2a", 0, 0, 0], ["Pd", "8f", 0.25, 0.25, 0.25], ["Au", "4c", 0, 0.5, 0], ["Zn", "2b", 0, 0, 0.5]], "relaxed_in": "r²SCAN", "starting_structure": "a calculated one from the Alexandria database"}, "values": {"band_gap_eV": 0.0, "band_gap_with_spin_orbit_eV": null}, "ground_state": {"method": "r²SCAN", "program": "dft", "energy_above_hull_meV_per_atom": 26, "band_gap_eV": 0.0, "band_gap_with_spin_orbit_eV": 0.0, "magnetic_order": "none"}, "notes_on_the_results": {"notes": ["HSE06 with spin–orbit coupling wasn't run, since so plain a metal would have no gap with it either.", "The remaining notes are on the crystal's structure and ground state.", "Another structure of this formula, one from Alexandria in space group Pbam, lies 11 meV per atom below the crystal."]}, "run_times": {"this_property": ["HSE06 single point with band energies (8 atoms, 5×5×5 k-mesh, bands at 13 k-points): 38 s on 16 vCPUs (Intel Xeon)."]}}